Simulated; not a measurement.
{"formula": "BaO", "space_group": "Fm-3m", "property": "an insulator's quasiparticle gap, as photoemission measures it", "method": {"name": "G₀W₀, starting from the crystal as relaxed in r²SCAN", "program": "dft", "settings": {"start": "HSE06"}, "as_run": ["G₀W₀ from HSE06, by the DFT code, on the structure that r²SCAN relaxed in the DFT code, with the screening's full dependence on frequency and without spin–orbit coupling or phonons."], "by_quantity": ["band gap, least direct gap: G₀W₀ from HSE06"], "in_general": "One step of many-body perturbation theory corrects a starting functional's band edges for screened exchange and correlation. Excitons, phonons and spin–orbit coupling, which usually lower absorption edges, are left out. Started from r²SCAN it averaged 0.1 eV above 24 simple solids' measured gaps, and started from HSE06 0.3, scattering by 0.2. From r²SCAN, shallow filled d levels left gaps too narrow, by 1.4 eV in CuCl and 0.5 in ZnO, probably partly because our basis is incomplete. The DFT code calculates the quasiparticle levels. Our own scripts extrapolate them in plane waves and k-points, interpolate the corrections onto the crystal's denser bands, and for heavy atoms may estimate spin–orbit coupling from its effect in r²SCAN."}, "notes": ["G₀W₀ from HSE06, by the DFT code, on the structure that r²SCAN relaxed in the DFT code, with the screening's full dependence on frequency and without spin–orbit coupling or phonons."], "values": {"band_gap_by_G₀W₀_from_HSE06_in_eV": 4.3, "least_direct_gap_by_G₀W₀_from_HSE06_in_eV": 4.3, "excess_of_the_least_direct_gap_over_the_band_gap_by_G₀W₀_from_HSE06_in_eV": 0}, "structure": {"cell": {"a": 5.544}, "sites": [["Ba", "4a", 0, 0, 0], ["O", "4b", 0.5, 0.5, 0.5]], "relaxed_in": "r²SCAN", "starting_structure": "a measured one from the Crystallography Open Database"}, "notes_on_the_results": {"notes": ["Band gap by G₀W₀: 4.30 eV, direct, at X.", "In HSE06, G₀W₀'s two edge states lie 3.32 eV apart. With bare exact exchange in place of HSE06's exchange and correlation they would lie 11.1 eV apart, so screening takes back 6.8 eV. The quasiparticles' weights Z are 0.78 at the top and 0.86 at the bottom.", "Convergence: 128 k-points, with the screening and the empty bands cut off at 100 eV, give an unconverged 3.65 eV. Extrapolating the mesh, from 64 and 128 points, changes that by +0.01 eV. Extrapolating the basis, by runs with harder PAW files and cutoffs of up to 600 eV on a coarser mesh, from r²SCAN, changes it by +0.64 eV. The numerical error is about ±0.07 eV, mostly from the basis.", "Spin–orbit coupling narrows r²SCAN's gap by 0.04 eV."], "on_the_method": {"caveats": ["The numerical error is about ±0.07 eV, mostly from the basis."], "uncertainty_of_the_calculation": {"band gap": "0.07 eV"}}}, "run_times": {"this_calculation": ["G₀W₀@HSE06 quasiparticle energies with their ground state, 2 runs (2 atoms, 105 bands, 100 eV screening cutoff): 25 s (128 k-points) and 2.0 min (4×4×4 k-mesh) on 4 vCPUs (Intel Xeon).", "G₀W₀@r²SCAN quasiparticle energies with their ground state, 4 runs (2 atoms, 2×2×2 k-mesh): from 2 s (105 bands, 100 eV screening cutoff) to 92 s (1,430 bands, 600 eV screening cutoff) on 4 vCPUs (Intel Xeon), summing to 2.2 min.", "r²SCAN single point with band energies (2 atoms, 6×6×6 k-mesh, bands at 9 k-points): 1 s on 4 vCPUs (Intel Xeon).", "r²SCAN+SOC single point with band energies (2 atoms, 6×6×6 k-mesh, with a search for the band edges over many further k-points): 5 s on 4 vCPUs (Intel Xeon).", "Together these used 19 vCPU-minutes."]}}